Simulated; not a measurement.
{"formula": "C6H16Cl2N2O3", "space_group": "P2_1", "property": "band gap", "method": {"name": "HSE06, without phonons or spin–orbit coupling, but for the values that name the coupling", "program": "dft", "known_error": "In our tests on crystals of molecules or rare-gas atoms, HSE06's gap was 2 to 4.6 eV narrower than our G₀W₀'s and 3.8 narrower than one measured band gap, though 0.3 above one edge of absorption."}, "structure": {"cell": {"a": 8.579, "b": 7.054, "c": 9.656, "beta": 106.61}, "sites": [["C", "2a", 0.0141, 0, 0.3476], ["C", "2a", 0.0542, 0.5817, 0.804], ["C", "2a", 0.1574, 0.7075, 0.2993], ["C", "2a", 0.177, 0.8996, 0.3722], ["C", "2a", 0.2201, 0.676, 0.8236], ["C", "2a", 0.2597, 0.8148, 0.9481], ["H", "2a", 0.03, 0.1886, 0.1777], ["H", "2a", 0.0329, 0.1172, 0.4248], ["H", "2a", 0.0675, 0.474, 0.8884], ["H", "2a", 0.072, 0.4024, 0.6253], ["H", "2a", 0.0713, 0.6196, 0.335], ["H", "2a", 0.1137, 0.7221, 0.1822], ["H", "2a", 0.2075, 0.0643, 0.9946], ["H", "2a", 0.2194, 0.7525, 0.7249], ["H", "2a", 0.2592, 0.987, 0.3296], ["H", "2a", 0.2875, 0.9904, 0.5635], ["H", "2a", 0.3171, 0.5035, 0.2596], ["H", "2a", 0.3362, 0.5355, 0.4332], ["H", "2a", 0.3413, 0.4451, 0.7623], ["H", "2a", 0.3559, 0.4521, 0.9408], ["H", "2a", 0.4133, 0.6959, 0.3444], ["H", "2a", 0.4644, 0.601, 0.8691], ["O", "2a", 0.1653, 0.9666, 0.9178], ["O", "2a", 0.2499, 0.8664, 0.5224], ["O", "2a", 0.3647, 0.7884, 0.0612], ["N", "2a", 0.3155, 0.6059, 0.3358], ["N", "2a", 0.353, 0.5342, 0.851], ["Cl", "2a", 0.3211, 0.2792, 0.1154], ["Cl", "2a", 0.3418, 0.2958, 0.5779]], "relaxed_in": "r²SCAN+rVV10", "starting_structure": "a measured one from the Crystallography Open Database"}, "values": {"band_gap_eV": 6.41, "gap_type": "direct", "valence_top_at": "Γ", "conduction_bottom_at": "Γ", "least_direct_gap_eV": 6.41, "band_gap_with_spin_orbit_eV": 6.4}, "ground_state": {"method": "r²SCAN+rVV10", "program": "dft", "energy_above_hull_meV_per_atom": 122, "band_gap_eV": 5.17, "magnetic_order": "none"}, "notes_on_the_results": {"notes": ["The gap with spin–orbit coupling is HSE06's, less the 0.01 eV that the coupling takes from the gap in r²SCAN on this structure."]}, "run_times": {"this_property": ["HSE06 single point with band energies (58 atoms, 12 k-points, bands at 6 k-points): 25 s on 16 vCPUs (AMD EPYC).", "r²SCAN single point, 2 runs (58 atoms): 10 s (24 k-points) and 22 s (72 k-points) on 16 vCPUs (AMD EPYC).", "r²SCAN single point with band energies, 2 runs (58 atoms, 24 k-points): 9 s (bands at 5 k-points) and 31 s (bands at 66 k-points) on 16 vCPUs (AMD EPYC).", "r²SCAN+SOC single point with band energies (58 atoms, 24 k-points, with a search for the band edges over many further k-points): 2.4 min on 16 vCPUs (AMD EPYC).", "Together these used 65 vCPU-minutes.", "Of these, the runs added for a study of the band edges with spin–orbit coupling (methods run: r²SCAN, r²SCAN+SOC) used 58 vCPU-minutes.", "A calculation may also rest on runs that weren't added for it."]}}